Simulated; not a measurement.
{"formula": "BaZr4(PO4)6", "space_group": "R-3", "property": "point defect", "of": {"defect": "interstitial O"}, "method": {"name": "r²SCAN supercell at one k-point, searched from several starting structures in PBEsol, corrected for its size, and set against HSE06's band edges", "program": "VASP 6.6.1, with our DFT code for the band edges and the permittivity, and pydefect 0.10.1 for the correction"}, "notes": ["Charges from +2 to −2 were calculated, in a supercell of 105 atoms whose images lie 9.5 Å apart. There, at one mean-value k-point, away from Γ, VASP relaxed 19 defect structures with PBEsol, and then, with r²SCAN, the best at each charge that the defect held. A relaxation stops, often at its first step in the second functional, once it is predicted to gain under 4 meV more in the first or 8 meV in the second, and that gain is counted. One that runs out of steps may have up to 50 meV left. The size correction (after Kumagai and Oba) uses a static permittivity of 9.3 to 12.1 by axis.", "Each charge's spin was chosen at a k-point that splits degenerate levels, and in PBEsol unless another came close there, so a higher one may be the true one. Only its likeliest places were calculated, so a lower one may have been missed. Only the nearest neighbours are listed, so longer bonds may be left out.", "The remaining notes are on the crystal's structure and ground state.", "The gap in r²SCAN is typically 20 to 30% too narrow, by our tests."], "caution": "Some of these results are doubtful; see the notes after them.", "structure": {"cell": {"a": 8.673, "c": 24.121}, "sites": [["Ba", "3a", 0, 0, 0], ["Zr", "6c", 0, 0, 0.1509], ["Zr", "6c", 0, 0, 0.3522], ["P", "18f", 0.0049, 0.2885, 0.7483], ["O", "18f", -0.0201, 0.1818, 0.8013], ["O", "18f", -0.0047, 0.8129, 0.9073], ["O", "18f", 0.0733, 0.223, 0.7002], ["O", "18f", 0.0573, 0.2194, 0.3989]], "relaxed_in": "r²SCAN", "starting_structure": "a measured one from the Crystallography Open Database"}, "values": {"stable_charges": null, "transition_levels": null, "formation_energy_with_fermi_level_at_valence_band_top_eV": null, "formation_energy_with_fermi_level_in_mid_gap_eV": null}, "ground_state": {"method": "r²SCAN", "program": "our DFT code", "energy_above_hull_meV_per_atom": 0, "magnetic_order": "none"}, "notes_on_the_results": {"notes": ["The band edges are HSE06's, by our DFT code, 6.4 eV apart. Aligned by the mean electrostatic potential, HSE06's valence-band top lies 0.82 eV below r²SCAN's, and its conduction-band bottom 0.37 eV above r²SCAN's, whose gap is 5.24 eV with the supercell's settings. Unless it is said below, a deep level stays put while those edges move, so its depth changes by that edge's shift.", "The defect's levels aren't settled, since at a charge of −1 and −2 a run didn't finish or didn't settle.", "The study goes on without counting those runs of the defect, so none of the numbers below is settled. As the Fermi level rises through the gap, the defect's charge goes from +2 to +1, then 0, then −1, then −2. (+2/+1) lies 0.07 eV above the valence-band top and 6.35 eV below the conduction-band bottom. (+1/0) lies 1.65 eV above the valence-band top and 4.78 eV below the conduction-band bottom. (0/−1) lies 2.43 eV above the valence-band top and 4.00 eV below the conduction-band bottom. (−1/−2) lies 3.38 eV above the valence-band top and 3.05 eV below the conduction-band bottom.", "At a charge of −2, it has 1 P at 1.75 Å and 2 Zr at 2.20 Å, and one O atom has moved 0.9 Å away from it. At a charge of −1, with one unpaired electron and 70% of the atoms' spin on one O, it has 2 Zr at 2.14 Å and 4 O at 2.21 to 2.49 Å. At a charge of 0, it has 1 O at 1.50 Å. At a charge of +1, with one unpaired electron and 68% of the atoms' spin on one O, it has 1 O at 1.35 Å. At a charge of +2, it has 1 O at 1.39 Å.", "Formation energy, not settled: 2.44 eV with the Fermi level in mid-gap (1.50 eV at the valence-band top and −3.82 eV at the conduction-band bottom), under the conditions of growth that favour the defect most, with a chemical potential, counted from the element at 0 K, of −1.10 eV for O, in equilibrium with O₂ gas at 1000 K and 1 bar. Under the conditions that favour it least, it costs 2.46 eV more. Where the energy is below zero, the defect would form until it had moved the Fermi level.", "At a charge of −2 the defect can capture a hole from the valence-band top, which frees 3.38 eV. Its luminescence isn't settled, since its levels aren't, so these numbers are only for information. The atoms then move, by 7.2 amu^½ Å in mass-weighted distance, and give 2.10 eV to phonons, so the emission peaks at 1.28 eV. Of that relaxation, 0.33 eV is the correction for the cell's size, mostly for the ions' polarisation beyond it. The motion and its forces are only those within the cell. By the forces that set off that motion, the phonons' mean energy is 36 meV, and so the Huang–Rhys factor is 59. That makes the band 0.65 eV wide at half its height in the cold, and 0.83 eV at 300 K. The two states' parabolas cross 0.19 eV up, which is the classical barrier to capture without light. Any error in HSE06's gap passes into these energies.", "At a charge of 0, −1 and −2 at least one starting structure didn't settle, or rearranged the whole cell, and is left out. That near the valence-band top, and at so high a charge, (+2/+1) may not lie in the gap at all, given the error of the correction for the cell's size."], "on_the_method": {"known_error": "This sort of defect wasn't checked systematically, but donors' levels deeper than 0.1 eV were 0.4 eV from measured ones on average, and anion vacancies' 0.6 eV; formation energies were 0.5 eV off for Schottky and Frenkel pairs, nearly all in halides, and a like calculation of neutral oxygen vacancies was 0.8 eV off."}}, "run_times": {"this_property": ["Our DFT code, r²SCAN single point (35 atoms, 25 k-points): 15 s on 4 vCPUs (AMD EPYC).", "Our DFT code, HSE06 single point with band energies (35 atoms, 16 k-points, bands at 2 k-points): 2.0 min on 16 vCPUs (AMD EPYC).", "Our DFT code, r²SCAN single point with band energies (35 atoms, 50 k-points, bands at 4 k-points): 12 s on 16 vCPUs (AMD EPYC).", "Our DFT code, r²SCAN DFPT Γ-point phonons, permittivity and Born charges with their ground state (35 atoms, 25 k-points, further k-points of its own for the field's response): 83 s on 16 vCPUs (AMD EPYC).", "pydefect, finite-size charge corrections, 16 runs: 2 to 5 s each on 4 vCPUs, summing to 44 s.", "Its runs, timed or not, include those on the perfect crystal, and any on an element, but not those behind its hull of competing phases."]}}